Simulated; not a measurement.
{"material": "amorphous Zr₅₇Hf₄₃ oxide", "nominal_atomic_percent": {"Hf": 14.33, "O": 66.67, "Zr": 19.0}, "how_its_cells_were_made": "The learned potential PET-MAD-S 1.6 cooled 6 melts of about 100 atoms (starting temperature 4000 to 4500 K) at 95 to 270 K/ps, with its pressure corrected to DFT's, to 45% of their starting temperature, and then to 300 K in a few ps. VASP, in r²SCAN+rVV10 without spin, then relaxed each glass's atoms and volume at 0 K. Springs kept the hot anions from pairing. So fast a quench leaves more disorder than a real glass has, and the composition may really crystallise or unmix.", "cell": "Number 2 of 6. One cell's values scatter about the glass's.", "atoms_in_the_cell": {"Hf": 14, "O": 66, "Zr": 19}, "structure": {"method": "A learned potential's quench, last relaxed in r²SCAN+rVV10 by our DFT code.", "cubic_cell_side_angstrom": 10.771, "positions_angstrom": {"Hf": [[9.89, 5.23, 6.78], [4.81, 9.47, 2.39], [5.92, 1.94, 7.86], [3.25, 10.15, 8.29], [7.93, 10.13, 10.15], [2.14, 4.72, 8.81], [9.41, 2.87, 9.01], [10.37, 10.04, 4.94], [1.03, 2.03, 6.28], [8.84, 1.81, 2.53], [5.78, 4.48, 0.39], [5.49, 8.02, 10.66], [8.23, 4.85, 3.86], [9.63, 5.27, 0.92]], "O": [[1.79, 2.65, 2.25], [4.65, 4.19, 4.03], [7.59, 2.81, 4.0], [1.85, 0.58, 7.43], [0.51, 2.14, 8.91], [4.63, 0.38, 7.19], [7.79, 4.82, 0.06], [7.08, 1.68, 1.64], [1.73, 10.56, 2.26], [9.13, 0.92, 9.56], [8.72, 8.63, 4.86], [3.75, 0.63, 9.79], [1.91, 5.48, 4.52], [9.0, 6.63, 2.5], [5.71, 3.0, 9.71], [4.29, 0.63, 2.01], [9.47, 3.85, 2.48], [3.6, 5.56, 7.8], [3.76, 8.45, 0.87], [4.28, 7.72, 3.34], [7.84, 2.44, 7.75], [4.68, 1.46, 4.38], [7.25, 8.29, 9.59], [9.53, 6.65, 10.25], [0.77, 8.28, 5.2], [6.5, 0.55, 9.34], [10.03, 0.52, 6.61], [9.04, 0.55, 4.06], [0.83, 8.17, 0.53], [10.33, 1.3, 1.37], [0.71, 5.6, 2.02], [2.56, 3.48, 10.27], [10.45, 2.75, 4.66], [5.74, 6.14, 9.92], [9.02, 7.04, 7.33], [8.21, 4.38, 5.8], [1.14, 0.22, 10.41], [6.62, 4.65, 2.41], [6.87, 1.01, 6.01], [8.82, 4.74, 8.44], [6.44, 9.75, 3.6], [1.42, 9.09, 8.52], [10.45, 3.73, 10.66], [2.01, 3.65, 7.09], [3.69, 9.91, 4.21], [8.65, 9.83, 1.26], [9.77, 9.26, 9.44], [5.99, 9.95, 0.6], [0.58, 5.86, 8.05], [2.33, 2.8, 4.78], [7.01, 6.48, 4.34], [10.23, 9.04, 3.0], [4.42, 8.52, 8.99], [1.22, 0.44, 4.8], [2.02, 6.35, 10.09], [4.27, 5.74, 1.41], [4.79, 2.98, 1.34], [10.16, 3.17, 7.04], [3.38, 8.68, 6.63], [4.25, 6.41, 5.45], [1.88, 7.77, 2.94], [6.38, 7.72, 1.82], [4.91, 3.29, 6.79], [6.51, 6.36, 7.44], [6.03, 8.72, 6.33], [10.06, 5.6, 4.7]], "Zr": [[3.57, 4.35, 5.85], [5.68, 2.6, 3.09], [7.75, 6.26, 9.15], [5.42, 10.54, 5.43], [5.22, 1.2, 0.16], [2.49, 6.89, 1.22], [2.7, 1.04, 3.47], [0.39, 7.59, 9.37], [2.86, 7.97, 4.82], [0.21, 10.0, 1.23], [8.01, 8.63, 2.79], [0.1, 7.13, 3.55], [4.67, 7.22, 7.42], [8.58, 2.19, 5.82], [0.13, 0.04, 8.64], [1.21, 2.21, 0.22], [5.23, 6.0, 3.31], [0.93, 3.97, 3.56], [7.53, 7.5, 6.03]]}}, "density": {"method": "The volume that VASP's r²SCAN+rVV10 gave after the learned potential's quench.", "known_error": "It was 4% from the measured density (root mean square) in 45 oxide glasses and dense films.", "g_per_cm3": 7.03}, "thermal_conductivity": {"method": "Calculated by the harmonic theory of Allen and Feldman, in r²SCAN+rVV10 without spin, by our plane-wave PAW DFT code. That relaxed the cell's atoms again at its volume, to 0.003 eV/Å, and found its force constants by perturbation theory, at 500 eV and Γ. They were interpolated to 4×4×4 wavevectors, with the long-ranged forces of the Born charges. A mode's diffusivity sums its couplings to the others by the heat flux, and we gave that sum's delta function a Gaussian's standard deviation of 1.1 meV, which is four spacings of the lower half of the modes. The modes have Bose–Einstein statistics, and the structure is frozen at every temperature. Anharmonicity, the long free paths of sound waves, any electrons' heat and a film's interfaces are left out.", "known_error": "It usually reads low, and it failed its check on films. For about 55 bulk oxide glasses at room temperature, it gave a median 0.8 of the measured value, and 0.65 to 1.1 for eight in ten. About a quarter of those were measured as diffusivities, which we multiplied by our own heat capacities. For 19 oxide and nitride films the median was 0.8 too, but that range was 0.5 to 1.6, and it predicted the changes between one laboratory's films no better than assuming none. In–Zn and In–Ga–Zn oxides read 0.45 to 0.75, and no oxide of Hf or Zr could be checked. Other temperatures are nearly unchecked, and the cold values can be much lower still, as Si₃N₄'s was at 100 K.", "cautions": ["Some of these results are doubtful; see the notes after them."], "at_300_k_w_per_m_k": 0.908, "along_x_y_and_z_at_300_k_w_per_m_k": [0.895, 0.932, 0.898], "by_temperature_w_per_m_k": {"100 K": 0.447, "150 K": 0.623, "200 K": 0.752, "250 K": 0.844, "300 K": 0.908, "400 K": 0.988, "500 K": 1.03, "600 K": 1.06}, "notes_on_the_results": {"cautions": ["In this cell, some interpolated modes away from Γ are imaginary, and are left out."]}}, "dielectric_response": {"method": "Perturbation theory in r²SCAN+rVV10 by our DFT code, on a shifted 2×2×2 mesh, with the ions' part from the harmonic modes at Γ. One soft mode can dominate that part in a cell.", "known_error": "These weren't themselves checked against measurements. In 356 oxide cells both constants were a median 2% above those of a method in VASP, whose static constant erred by about 25% against measured oxides. That one was 1.6 to 1.8 times too high for five of nine films with much La or Zr, and only 0.4 to 0.6 of the four highest measured constants, those of Nb₂O₅, SrTa₂O₆, LaLuO₃ and a bismuth borate.", "electronic_dielectric_constant": 4.51, "static_dielectric_constant": 22.6, "mean_born_charges_e": {"Hf": 5.1, "O": -2.56, "Zr": 5.14}}, "notes_on_the_results": {"remarks": ["1 of the 6 melts showed Bragg peaks at first, and ended amorphous only when cooled again, faster."]}, "run_times": ["r²SCAN+rVV10 relaxation, perturbation theory with a field and Allen–Feldman sums in our DFT code (99 atoms): 687 s on 16 vCPUs (AMD EPYC)."]}